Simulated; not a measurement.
{"formula": "CaNi2O3(O2)", "space_group": "Pmmn", "property": "infrared spectrum", "method": {"name": "r²SCAN+U (U = 2.4 eV on Ni), from the harmonic vibrations at Γ and the Born charges, with those charges from Berry phases, and with the electronic permittivity in PBEsol+U (U = 6.2 eV on Ni)", "program": "dft", "known_error": "In our tests of r²SCAN on 200 measured infrared and Raman lines of 41 crystals, half of the frequencies were within 1.6% and nine in ten within 7%, soft ones worst, but no intensity was compared with a measurement; none of those tests was on a magnet."}, "notes": ["By symmetry, the optical modes are 8Ag + 3B1g + 5B2g + 8B3g, seen in Raman spectra alone; 7B1u + 7B2u + 4B3u, seen in infrared spectra alone; and 3Au, seen in neither.", "Only a few kinds of bond are examined in naming a mode's motion, so it may also stretch others.", "The magnetic order has less symmetry than the atoms, and the modes are averaged over its domains, so any splitting that it causes is left out.", "The lines are at their harmonic, transverse frequencies. Stability away from Γ wasn't calculated. Intensities are areas, averaged over directions and for a mole of the formula as it's written. A relative one has the largest as 100, and is null where symmetry forbids the line. Brackets give the direction of the field that is absorbed. Only the main shares of the kinetic energy are given.", "The remaining notes are on the crystal's structure and ground state.", "In our tests on oxides, the gap in r²SCAN with a U missed measured ones by 0.5 eV on average, and was about as often too wide as too narrow.", "r²SCAN+U can choose the wrong magnetic order, or give one to a crystal that really has none."], "values": {"infrared_active_lines": 18, "strongest_line_cm-1": null}, "structure": {"origin_choice": 2, "cell": {"a": 3.633, "b": 10.413, "c": 5.433}, "sites": [["Ca", "2a", 0.25, 0.25, 0.0584], ["Ni", "4e", 0.25, 0.6002, 0.5134], ["O", "2b", 0.25, 0.75, 0.6811], ["O", "4e", 0.25, 0.068, 0.3955], ["O", "4e", 0.25, 0.6792, 0.1881]], "relaxed_in": "r²SCAN+U (U = 2.4 eV on Ni)", "starting_structure": "a calculated one from the Alexandria database"}, "ground_state": {"method": "r²SCAN+U", "program": "dft", "energy_above_hull_meV_per_atom": 124, "magnetic_order": "antiferromagnetic"}, "notes_on_the_results": {"notes": ["HSE06 gave no electronic permittivity. The response to a field didn't converge with the k-points of our usual mesh, and no finer one was run. So PBEsol stood in for HSE06, with a U of 6.2 eV on Ni. In our tests PBEsol+U's value was 8 to 34% above HSE06's in seven magnets, and 81% in one with a narrow gap, so it doesn't compare well with another crystal's in HSE06. In PBEsol+U the gap is only 0.06 eV, under our limit of 0.1 eV, below which the response to a field may not be converged. The response to a field didn't converge with the k-points of our usual mesh, and a run on a finer one gave no result. The DFT code puts the error of ε∞ at 4.5. So the spectrum's numbers are only as calculated, and none but the number of lines counts as a value.", "The Born charges, as means over directions and each element's atoms, are 2.62 for Ca, 2.87 for Ni and −1.67 for O. A line's dipole needn't follow from the mean Born charges, since their principal values run from 1.74 to 3.32 for Ca, from 0.97 to 4.54 for Ni and from −4.28 to −0.63 for O."]}, "run_times": {"this_property": ["r²SCAN+U finite-difference Γ-point phonons with their ground state (32 atoms, 96 k-points, spin-polarised): 2.3 h on 16 vCPUs (AMD EPYC).", "r²SCAN+U single point with Berry-phase polarisation, 27 runs (32 atoms, 144 k-points, spin-polarised): 4.9 to 13 min each on 16 vCPUs (AMD EPYC), summing to 4.7 h.", "HSE06 single point (32 atoms, 24 k-points, spin-polarised): 15 min on 16 vCPUs (AMD EPYC).", "HSE06 DFPT permittivity and Born charges with their ground state (32 atoms, 24 k-points, spin-polarised): 2.5 h on 32 vCPUs (AMD EPYC).", "PBEsol+U single point, 2 runs (32 atoms, 30 k-points, spin-polarised): 24 to 30 s each on 4 vCPUs (AMD EPYC).", "PBEsol+U single point (32 atoms, 240 k-points, spin-polarised): 46 s on 16 vCPUs (AMD EPYC).", "PBEsol+U search for the lowest filling of the orbitals (32 atoms, 9 k-points, spin-polarised, light settings): 2.0 min on 4 vCPUs (AMD EPYC).", "PBEsol+U single point with band energies, 2 runs (32 atoms, 240 k-points, spin-polarised): 40 s (bands at 13 k-points) and 89 s (bands at 170 k-points) on 16 vCPUs (AMD EPYC).", "PBEsol+U DFPT permittivity and Born charges with their ground state, 2 runs (32 atoms, spin-polarised): 33 min (96 k-points, 768-point k-mesh for the field's response in a reduced basis) and 2.3 h (384 k-points) on 32 vCPUs.", "Together these used 290 vCPU-hours."]}}